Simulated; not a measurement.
{"formula": "K2Hf(OH)6", "space_group": "R-3", "property": "spin–orbit splittings at the band edges", "method": {"name": "r²SCAN with spin–orbit coupling", "program": "dft", "known_error": "In our tests on 11 semiconductors with no atom heavier than tellurium, r²SCAN's split-off energies were typically 5% under the measured ones (in Carrier and Wei, arXiv:cond-mat/0403409), while its gaps are usually too narrow, and its spin splittings have had only one test against measurement (Sakano et al., arXiv:1205.3005)."}, "notes": ["The bands, and so the gap, were made self-consistent with spin–orbit coupling, with no atom moved.", "The crystal has an inversion, which with time reversal keeps every level twofold, so no band's spins are split.", "Coordinates of k are in the reciprocal axes of the conventional cell.", "The remaining notes are on the crystal's structure and ground state.", "The gap in r²SCAN+rVV10 is typically 20 to 30% too narrow, by our tests."], "caution": "The crystal's structure or ground state is in some doubt; see the notes after the results.", "structure": {"cell": {"a": 6.822, "c": 11.673}, "sites": [["K", "6c", 0, 0, 0.3038], ["Hf", "3a", 0, 0, 0], ["O", "18f", 0.1167, 0.2857, 0.1026], ["H", "18f", 0.0444, 0.3519, 0.1496]], "relaxed_in": "r²SCAN+rVV10", "starting_structure": "a calculated one from the Open Quantum Materials Database"}, "values": {"r²SCAN_gap_without_the_coupling_eV": 5.8, "r²SCAN_gap_with_the_coupling_eV": 5.8, "valence_top_at": "near k = (0.58, −0.08, 0.17)", "conduction_bottom_at": "Γ", "valence_spin_splitting_meV": 0, "valence_spin_splitting_coefficient_α_eV_Å": 0, "conduction_spin_splitting_meV": 0, "conduction_spin_splitting_coefficient_α_eV_Å": 0}, "ground_state": {"method": "r²SCAN+rVV10", "program": "dft", "energy_above_hull_meV_per_atom": 6, "magnetic_order": "none"}, "notes_on_the_results": {"notes": ["Without the coupling, neither edge is a threefold level that lies clear of the other bands, so no split-off energy is given.", "The remaining notes are on the crystal's structure and ground state.", "The crystal's relaxation moved far from the starting structure.", "The crystal's strongest bonds, judged by their lengths, formed layers before its relaxation, and now form a three-dimensional network."]}, "run_times": {"this_property": ["r²SCAN single point, 2 runs (15 atoms): 5 s (4×4×4 k-mesh) and 13 s (7×7×7 k-mesh) on 4 vCPUs (Intel Xeon).", "r²SCAN single point with band energies, 2 runs (15 atoms, 4×4×4 k-mesh): 8 s (bands at 22 k-points) and 13 s (bands at 71 k-points) on 4 vCPUs (Intel Xeon).", "r²SCAN+SOC single point with band energies (15 atoms, 4×4×4 k-mesh, with a search for the band edges over many further k-points): 8 s on 16 vCPUs (Intel Xeon).", "Together these used 4.7 vCPU-minutes."]}}